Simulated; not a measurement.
{"formula": "C12H14Cl8N2Sb2", "space_group": "P-1", "property": "Mössbauer parameters", "of": {"nucleus": "121Sb"}, "method": {"name": "r²SCAN+rVV10", "program": "dft", "known_error": "In our tests its isomer shifts missed 16 measured ones by 0.5 mm/s on average, and its quadrupole couplings missed 83 measured ones of various elements, three of them Sb's, by 10% in the median."}, "notes": ["The parameters are for atoms at rest. Velocities are for the γ ray of 37.13 keV. The coupling is eQVzz, for the ground level's tabulated quadrupole moment Q of −543 mb (Stone, IAEA, INDC(NDS)-0833, 2021).", "The isomer shift is against InSb, from the density at the nucleus by a straight line that is fitted to the measured shifts of 16 sites. In our tests that line put InSb itself at +0.47 mm/s, and not at zero. How well it ranks similar crystals hasn't been tested.", "Spin–orbit coupling is left out, which can move the gradients at and beside Sb. In our tests it moved some heavy elements' by next to nothing, and Bi's in Bi₂Se₃ by over half."], "caution": "The crystal's structure or ground state is in some doubt; see the notes after the results.", "structure": {"cell": {"a": 5.656, "b": 9.294, "c": 11.575, "alpha": 66.43, "beta": 91.19, "gamma": 78.07}, "sites": [["N", "2i", 0.0178, 0.1679, 0.1704], ["H", "2i", -0.1323, 0.3476, -0.0083], ["H", "2i", 0.0002, 0.8444, 0.0061], ["H", "2i", 0.1917, 0.2771, 0.011], ["H", "2i", 0.2074, 0.9761, 0.8426], ["H", "2i", 0.2328, 0.0989, 0.6137], ["H", "2i", 0.2366, 0.3083, 0.1964], ["H", "2i", 0.2311, 0.1994, 0.4263], ["Sb", "2i", 0.477, 0.4086, 0.6893], ["C", "2i", 0.0006, 0.0366, 0.4304], ["C", "2i", 0.0202, 0.2421, 0.0323], ["C", "2i", 0.114, 0.9426, 0.778], ["C", "2i", 0.1258, 0.0094, 0.6493], ["C", "2i", 0.1366, 0.2175, 0.2439], ["C", "2i", 0.1305, 0.1544, 0.373], ["Cl", "2i", 0.0935, 0.5964, 0.3003], ["Cl", "2i", 0.4287, 0.5296, 0.8476], ["Cl", "2i", 0.4318, 0.7213, 0.4895], ["Cl", "2i", 0.438, 0.8691, 0.1413]], "relaxed_in": "r²SCAN+rVV10", "starting_structure": "a measured one from the Crystallography Open Database"}, "values": {"sites": {"Sb": {"isomer_shift_mm_per_s": -7.82, "quadrupole_coupling_mm_per_s": 6.24, "Vzz_1e21_V_per_m2": -14.2, "asymmetry": 0.16, "Vzz_axis": "at 39° to its shortest bond (to Cl)"}}}, "ground_state": {"method": "r²SCAN+rVV10", "program": "dft", "energy_above_hull_meV_per_atom": 141, "magnetic_order": "none"}, "notes_on_the_results": {"notes": ["By Löwdin's projections, Sb's valence shell holds 1.89 s and 2.02 p electrons, of which the p orbital along the axis of Vzz holds 0.75 electrons, and the two across it 0.64 each on average. These counts move charge from anions to cations, so they compare only between sites with like neighbours, and to about 0.03 electron. In our tests an imbalance of under 0.2 electron followed the gradient poorly. In a few test crystals an s electron was worth about −19 mm/s of shift, and a p electron +1.", "The remaining notes are on the crystal's structure and ground state.", "In our tests on crystals of molecules, so narrow a gap in r²SCAN+rVV10 was typically 25 to 40% narrower than HSE06's, which may itself be too narrow."]}, "run_times": {"this_property": ["r²SCAN+rVV10 single point with electric field gradients (38 atoms, 80 k-points): 25 s on 16 vCPUs (Intel Xeon).", "r²SCAN+rVV10 single point (38 atoms, 80 k-points): 15 s on 16 vCPUs (AMD EPYC).", "Together these used 11 vCPU-minutes."]}}